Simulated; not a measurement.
{"series": "Single impacts of Cl at 25 eV on a rearranged form of amorphous Si₃N₄ with F and NH, along the normal", "what_changes": "the aim", "about": "These values are gathered from the members' own records, and the series may have further members that aren't given here. A pair of members is compared in the methods that have both. The methods disagree on it if two put it in opposite orders, each by more than any stated margin, and it's otherwise too close to tell if one is within that margin. Signs are counted likewise. A percentage is null where the mean size is within the margin. Agreement between methods doesn't show that they're right.", "quantities": [{"quantity": "the share of its energy that the projectile takes away, in %", "methods_and_checks": ["Each value is from one trajectory of a neutral atom into a slab at rest, by Born–Oppenheimer dynamics in VASP in the functional that is named. It hasn't been checked against measurements. The periodic cells are small, which can change what leaves and the damage. Such cells were tested against much larger ones with Ar, on a learned potential. Where either cell lost an atom off its top, both lost as many in about 70%. The counts of broken bonds differed by 28% of their mean. Bonds are judged by distance."], "members": [{"member": "a point 0.1 Å from the highest Si atom", "note": "In r²SCAN: The Cl stays, and once relaxed lies 1.1 Å above the host's top, bonded to 1 Si (2.03 Å). Nothing leaves within 350 fs. Once relaxed, atoms of the slab that have moved by over 1 Å: 2 F (the deepest began 0.7 Å beneath the host's top), of which 1 took a like atom's place. The furthest move is 3.25 Å. Bonds between its remaining atoms that are broken: 2 Si–F and 1 N–H. New ones: 1 Si–F and 1 F–H (0.98 to 1.60 Å). Still in the cell, but no longer within a bond's length of the slab: HF.", "r²SCAN": 0.0}, {"member": "point 1 of an evenly scattered sequence", "note": "In r²SCAN: The Cl stays, and once relaxed lies 1.3 Å above the host's top, 2.45 Å from the nearest H. Nothing leaves within 331 fs. Once relaxed, the slab's remaining atoms are within 0.8 Å of their places, and no bond between them is broken or new. Its own record lists a doubt.", "r²SCAN": 0.0}]}, {"quantity": "the projectile's greatest depth beneath the host's highest atom, in Å", "methods_and_checks": ["Each value is from one trajectory of a neutral atom into a slab at rest, by Born–Oppenheimer dynamics in VASP in the functional that is named. It hasn't been checked against measurements."], "members": [{"member": "a point 0.1 Å from the highest Si atom", "r²SCAN": -0.24}, {"member": "point 1 of an evenly scattered sequence", "note": "Its own record lists a doubt.", "r²SCAN": 0.32}]}, {"quantity": "the greatest kinetic energy of any of the slab's atoms, in eV", "methods_and_checks": ["Each value is from one trajectory of a neutral atom into a slab at rest, by Born–Oppenheimer dynamics in VASP in the functional that is named. It hasn't been checked against measurements."], "members": [{"member": "a point 0.1 Å from the highest Si atom", "r²SCAN": 12.5}, {"member": "point 1 of an evenly scattered sequence", "note": "Its own record lists a doubt.", "r²SCAN": 4.6}]}, {"quantity": "the potential energy at the step with the greatest force on the projectile, in eV", "methods_and_checks": ["Single points in VASP on structures from one r²SCAN trajectory for each member, counted from the slab at rest and the projectile far away. All the methods share those structures, and what an impact leaves is partly chance, so their agreement doesn't make a jump between members a trend. No such energy has been checked against a measurement."], "members": [{"member": "a point 0.1 Å from the highest Si atom", "r²SCAN": 7.71, "r²SCAN+rVV10": 7.59, "PBEsol": 7.11, "RPBE": 8.0}, {"member": "point 1 of an evenly scattered sequence", "note": "Its own record lists a doubt.", "r²SCAN": 10.38, "r²SCAN+rVV10": 10.2, "PBEsol": 9.65, "RPBE": 11.01}], "agreement": {"margin": 0.2, "all methods": {"on_each_member's_sign": {"agree": 2, "disagree": 0}, "on_each_pair's_order": {"agree": 1, "disagree": 0}}, "r²SCAN+rVV10 against r²SCAN": {"on_each_member's_sign": {"agree": 2, "disagree": 0}, "on_each_pair's_order": {"agree": 1, "disagree": 0}, "mean_difference": -0.15, "mean_absolute_difference_as_percent_of_the_mean_size": 1.7, "mean_absolute_difference_in_changes_between_members_as_percent_of_their_mean_size": 2.2}, "PBEsol against r²SCAN": {"on_each_member's_sign": {"agree": 2, "disagree": 0}, "on_each_pair's_order": {"agree": 1, "disagree": 0}, "mean_difference": -0.665, "mean_absolute_difference_as_percent_of_the_mean_size": 7.4, "mean_absolute_difference_in_changes_between_members_as_percent_of_their_mean_size": 4.9}, "RPBE against r²SCAN": {"on_each_member's_sign": {"agree": 2, "disagree": 0}, "on_each_pair's_order": {"agree": 1, "disagree": 0}, "mean_difference": 0.46, "mean_absolute_difference_as_percent_of_the_mean_size": 5.1, "mean_absolute_difference_in_changes_between_members_as_percent_of_their_mean_size": 12.7}}}, {"quantity": "the lasting energy of the relaxed slab and of all that left it, in eV", "methods_and_checks": ["Single points in VASP on structures from one r²SCAN trajectory for each member, counted from the slab at rest and the projectile far away. All the methods share those structures, and what an impact leaves is partly chance, so their agreement doesn't make a jump between members a trend. No such energy has been checked against a measurement. The periodic cells are small, which can change what leaves and the damage. Such cells were tested against much larger ones with Ar, on a learned potential. Where either cell lost an atom off its top, both lost as many in about 70%. The counts of broken bonds differed by 28% of their mean. Bonds are judged by distance."], "members": [{"member": "a point 0.1 Å from the highest Si atom", "r²SCAN": 0.55, "r²SCAN+rVV10": 0.41, "PBEsol": 0.18, "RPBE": 0.54}, {"member": "point 1 of an evenly scattered sequence", "note": "Its own record lists a doubt.", "r²SCAN": -0.82, "r²SCAN+rVV10": -0.96, "PBEsol": -1.0, "RPBE": -0.58}], "agreement": {"margin": 0.3, "all methods": {"on_each_member's_sign": {"agree": 1, "disagree": 0, "too_close_to_tell": 1}, "on_each_pair's_order": {"agree": 1, "disagree": 0}}, "r²SCAN+rVV10 against r²SCAN": {"on_each_member's_sign": {"agree": 2, "disagree": 0}, "on_each_pair's_order": {"agree": 1, "disagree": 0}, "mean_difference": -0.14, "mean_absolute_difference_as_percent_of_the_mean_size": 20.4, "mean_absolute_difference_in_changes_between_members_as_percent_of_their_mean_size": 0.0}, "PBEsol against r²SCAN": {"on_each_member's_sign": {"agree": 1, "disagree": 0, "too_close_to_tell": 1}, "on_each_pair's_order": {"agree": 1, "disagree": 0}, "mean_difference": -0.275, "mean_absolute_difference_as_percent_of_the_mean_size": 40.1, "mean_absolute_difference_in_changes_between_members_as_percent_of_their_mean_size": 13.9}, "RPBE against r²SCAN": {"on_each_member's_sign": {"agree": 2, "disagree": 0}, "on_each_pair's_order": {"agree": 1, "disagree": 0}, "mean_difference": 0.115, "mean_absolute_difference_as_percent_of_the_mean_size": 18.2, "mean_absolute_difference_in_changes_between_members_as_percent_of_their_mean_size": 18.2}}}]}